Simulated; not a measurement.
{"material": "amorphous As₂₆Se₄₁S₃₃", "nominal_atomic_percent": {"As": 26.0, "S": 33.0, "Se": 41.0}, "how_its_cells_were_made": "A learned potential (a NEP) cooled 6 melts of about 100 atoms (starting temperature 1200 K) at 0.7 K/ps, under 0.3 GPa, and another, PET-MAD, annealed them. VASP, in r²SCAN+rVV10 without spin, then relaxed each glass's atoms and volume at 0 K. The melts were cooled under a load, which was chosen to bring six trial glasses near their measured densities. So fast a quench leaves more disorder than a real glass has, and the composition may really crystallise or unmix.", "cells": 6, "density": {"method": "The volume that VASP's r²SCAN+rVV10 gave after the learned potential's quench.", "known_error": "It was about 4% under the measured density in 32 chalcogenide glasses and films.", "g_per_cm3": 3.68}, "thermal_conductivity": {"method": "Calculated by the harmonic theory of Allen and Feldman, in r²SCAN+rVV10 without spin, by our plane-wave PAW DFT code. That relaxed each cell's atoms again at its volume, to 0.003 eV/Å, and found its force constants by perturbation theory, at 300 eV and Γ. They were interpolated to 4×4×4 wavevectors, with the long-ranged forces of the Born charges. Those forces are left out in cells 2, 3 and 4, where the filled and empty levels at that k-point, which may be a defect's, lie within 0.5 eV, and the levels there are smeared by 0.05 eV. A mode's diffusivity sums its couplings to the others by the heat flux, and we gave that sum's delta function a Gaussian's standard deviation of 0.44 to 0.46 meV, which is four spacings of the lower half of the modes. The modes have Bose–Einstein statistics, and the structure is frozen at every temperature. Anharmonicity, the long free paths of sound waves, any electrons' heat and a film's interfaces are left out.", "known_error": "It usually reads low, and it failed its check on changes. For about 35 chalcogenide glasses and films at room temperature, it gave a median of about 0.75 of the measured value, and 0.6 to 1.15 for eight in ten. Most bulk selenides read about 0.7, as did Ge₂Sb₂Te₅, the best-measured film, while one laboratory's films and two Te-rich glasses mostly read high. It followed the changes among bulk Ge–Ga–Se glasses, but among like tellurides it did worse than assuming none. Other temperatures are unchecked, and many such glasses soften or crystallise below 600 K.", "numerical_tests": "In tests on about ten chalcogenide cells, another k-point moved the value at 300 K by up to 4%, and the recommended 500 eV by about 1% at most. Leaving out the Born charges' forces lowered it by 2 to 6%. VASP's force constants, with our own sum, gave 7% more in one cell. Twice the atoms moved GeSe₂'s by −1 ± 3%.", "cautions": ["Some of these results are doubtful; see the notes after them."], "at_300_k_w_per_m_k": 0.149, "its_standard_error_over_the_cells": 0.005, "by_cell_at_300_k_w_per_m_k": {"1": 0.137, "2": 0.161, "3": 0.141, "4": 0.14, "5": 0.152, "6": 0.163}, "thermal_diffusivity_at_300_k_mm2_per_s": 0.109, "by_temperature_w_per_m_k": {"100 K": 0.136, "150 K": 0.143, "200 K": 0.146, "250 K": 0.148, "300 K": 0.149, "400 K": 0.15, "500 K": 0.15, "600 K": 0.151}, "notes_on_the_results": {"cautions": ["In cells 4 and 5, some interpolated modes away from Γ are imaginary, and are left out."]}}, "minimum_thermal_conductivity": {"method": "Cahill and Pohl's formula, for comparison, with the speeds of sound from Voigt's averages of VASP's r²SCAN+rVV10 elastic constants. For those a learned potential proposed how the ions follow a strain.", "known_error": "It reads high. For about 35 chalcogenides, the value at 300 K was a median 1.3 times the measured one, and 1.1 to 2.1 for eight in ten. Such cells' Young's moduli average about 14% under the measured ones, so the speeds are probably a little low.", "longitudinal_and_transverse_speeds_km_per_s": [2.27, 1.22], "at_300_k_w_per_m_k": 0.28, "at_high_temperature_w_per_m_k": 0.28}, "thermodynamics": {"method": "Our harmonic sums over the same r²SCAN+rVV10 modes of our DFT code, at constant volume.", "known_error": "They weren't checked against measurements. They leave out anharmonicity, expansion, the glass transition and the configurational entropy.", "heat_capacity_j_per_g_k": {"100 K": 0.254, "150 K": 0.31, "200 K": 0.341, "250 K": 0.359, "300 K": 0.37, "400 K": 0.382, "500 K": 0.388, "600 K": 0.391}, "vibrational_entropy_at_300_k_j_per_k_and_mole_of_atoms": 38.7, "zero_point_energy_mev_per_atom": 31.4}, "vibrations": {"method": "Our sums over the same harmonic r²SCAN+rVV10 modes and Allen–Feldman diffusivities of our DFT code, with the cells pooled. A participation ratio is 1 where all atoms share a mode's energy equally.", "known_error": "They weren't checked against measurements. In four cells of various glasses, VASP's wavenumbers agreed within about 5 cm⁻¹ (root mean square). So small a cell describes the lowest band poorly, and overstates a localised mode's participation ratio.", "columns": ["per cent of the modes", "their mean diffusivity in mm²/s", "per cent of the conductivity at 300 K", "their mean participation ratio at Γ", "per cent of the infrared intensity at Γ, by the Born charges of cells 1, 5 and 6"], "by_wavenumber_per_cm": {"0 to 50": [15.9, 0.309, 48.4, 0.45, 1.2], "50 to 100": [22.0, 0.159, 34.0, 0.41, 4.5], "100 to 150": [15.2, 0.078, 11.4, 0.29, 4.9], "150 to 200": [9.0, 0.023, 1.9, 0.12, 5.8], "200 to 250": [11.5, 0.018, 1.9, 0.1, 24.8], "250 to 300": [8.6, 0.012, 0.9, 0.07, 20.1], "300 to 350": [8.3, 0.015, 1.0, 0.07, 25.5], "350 to 400": [7.2, 0.007, 0.4, 0.05, 11.1], "400 to 450": [0.6, 0.001, 0.0, 0.02, 1.3], "450 to 500": [1.5, 0.0, 0.0, 0.02, 0.9], "500 to 550": [0.1, 0.0, 0.0, 0.02, 0.0]}}, "dielectric_response": {"method": "Perturbation theory in r²SCAN+rVV10 by our DFT code, on one shifted k-point, with the ions' part from the harmonic modes at Γ. One soft mode can dominate that part in a cell, so these are medians over cells 1, 5 and 6.", "known_error": "These weren't checked against measurements, and defect levels in a quenched cell's gap can inflate them. In 99 chalcogenide cells the electronic constant was a median 6% above that of a method in VASP, and the static one 9%.", "electronic_dielectric_constant": 7.21, "static_dielectric_constant": 10.2, "mean_born_charges_e": {"As": 1.82, "S": -0.88, "Se": -0.44}}, "run_times": ["r²SCAN+rVV10 relaxation, perturbation theory with a field and Allen–Feldman sums in our DFT code, 3 runs (100 atoms): 828 to 1,109 s each on 16 vCPUs (AMD EPYC).", "r²SCAN+rVV10 relaxation, perturbation theory and Allen–Feldman sums in our DFT code, 3 runs (100 atoms): 685 to 902 s each on 16 vCPUs (AMD EPYC)."]}